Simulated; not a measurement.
{"formula": "Pd8Cu2Te", "space_group": "C2/m", "property": "Bader charges", "method": {"name": "r²SCAN, with Bader's analysis of the density", "program": "our DFT code", "known_error": "In our tests on over 100 crystals, our DFT code's and VASP's mean charges of an element differed by 0.01 e in the median, and by about 0.3 e at most, in perchlorates, where our DFT code's match a calculation with all the electrons."}, "notes": ["A Bader charge is not an oxidation state: in a salt it's usually smaller, and in an alloy it also counts how the atoms share the space.", "Our own script averages the atoms' charges, and gives any maximum of the density on a bond between two like atoms of a non-metal or metalloid to those atoms.", "Electrons between the atoms, as in an electride, count as an atom's unless the density has a maximum there.", "The values leave out spin–orbit coupling."], "structure": {"cell": {"a": 13.86, "b": 4.061, "c": 6.031, "beta": 104.52}, "sites": [["Pd", "4i", 0.0977, 0, 0.4632], ["Pd", "4i", 0.1809, 0, 0.9211], ["Pd", "4i", 0.3488, 0, 0.7884], ["Pd", "4i", 0.4546, 0, 0.2673], ["Cu", "4i", 0.2751, 0, 0.3574], ["Te", "2a", 0, 0, 0]], "relaxed_in": "r²SCAN", "starting_structure": "a calculated one from the Alexandria database"}, "values": {"mean_charges_e": {"Pd": -0.12, "Cu": 0.27, "Te": 0.44}, "mean_basin_volumes_Å3": {"Pd": 15.5, "Cu": 11.4, "Te": 17.8}}, "ground_state": {"method": "r²SCAN", "program": "our DFT code", "energy_above_hull_meV_per_atom": 23, "magnetic_order": "none"}, "run_times": {"this_property": ["Our DFT code, r²SCAN single point with Bader charges (11 atoms, 600 k-points): 26 s on 16 vCPUs (AMD EPYC)."]}}